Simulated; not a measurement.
{"formula": "AgSO3F", "space_group": "P2_1", "property": "point defect", "of": {"defect": "Ag vacancy", "site": ["Ag", "2a", 0.2074, 0, 0.1942]}, "method": {"name": "HSE06 supercell at one k-point, with the atoms held where r²SCAN left them after a search in PBEsol, and corrected for its size", "program": "VASP 6.6.1, with our DFT code for the band gap and the permittivities, and pydefect 0.10.1 for the correction", "known_error": "This sort of defect wasn't checked systematically, but donors' levels deeper than 0.1 eV were 0.3 eV from measured ones on average, and anion vacancies' 0.5 eV; it binds localised holes less deeply than our study in r²SCAN, by up to 2 eV in the widest gaps."}, "notes": ["Charges from +1 to −1 were calculated, in a supercell of 72 atoms whose images lie 9.7 Å apart. There, at one mean-value k-point, away from Γ, VASP relaxed nine defect structures with PBEsol, and then, with r²SCAN, the best at each charge that the defect held. A relaxation stops, often at its first step in the second functional, once it is predicted to gain under 4 meV more in the first or 8 meV in the second, and that gain is counted. One that runs out of steps may have up to 50 meV left. The size correction (after Kumagai and Oba) uses a static permittivity of 5.6 to 6.3 by axis. Of two sites it is on the one that is lowest at a charge of −1, by 0.14 eV in PBEsol. Its other charges were started only there, and on another site its levels may differ.", "The remaining notes are on the crystal's structure and ground state.", "r²SCAN puts Cu's and Ag's filled d levels too high, so such a compound's gap is typically 0.8 to 1.5 eV too narrow, and can close."], "caution": "Some of these results are doubtful; see the notes after them.", "structure": {"cell": {"a": 5.402, "b": 8.205, "c": 7.57, "beta": 94.94}, "sites": [["Ag", "2a", 0.2074, 0, 0.1942], ["Ag", "2a", 0.2076, 0.5253, 0.2227], ["S", "2a", 0.2742, 0.2844, 0.6511], ["S", "2a", 0.3231, 0.7619, 0.8228], ["O", "2a", 0.0593, 0.2676, 0.7523], ["O", "2a", 0.2156, 0.6151, 0.8896], ["O", "2a", 0.2201, 0.9144, 0.8791], ["O", "2a", 0.2632, 0.4164, 0.5261], ["O", "2a", 0.4067, 0.2599, 0.1705], ["O", "2a", 0.488, 0.7646, 0.2457], ["F", "2a", 0.2396, 0.7582, 0.6177], ["F", "2a", 0.2587, 0.1233, 0.5315]], "relaxed_in": "r²SCAN", "starting_structure": "a calculated one from the Materials Project"}, "values": {"host_band_gap_eV": 4.39, "stable_charges": [0, -1], "further_charges_may_be_stable": true, "transition_levels": [{"charges": "0/-1", "above_valence_band_eV": 0.6, "below_conduction_band_eV": 3.8}]}, "ground_state": {"method": "r²SCAN", "program": "our DFT code", "energy_above_hull_meV_per_atom": 0, "magnetic_order": "none"}, "notes_on_the_results": {"notes": ["VASP then ran HSE06 on two of the defect's structures and on the perfect cell, with the atoms held. Those are the states that were stable in r²SCAN or might become so, and the hybrid hasn't tested any other charge. The valence-band top is the perfect cell's highest level, moved by r²SCAN's step from its k-point to the true top, and the gap of 4.4 eV is HSE06's by our DFT code.", "As the Fermi level rises through the gap, the defect's charge goes from 0 to −1. (0/−1) lies 0.60 eV above the valence-band top and 3.80 eV below the conduction-band bottom. No positive state was found to be stable in the gap (but no starting structure put a second hole into the first one's distortion).", "Counting from the valence-band top, the study from r²SCAN's energies, in the same gap, has (0/−1) at 1.74 eV. That study's energy at a charge of 0 isn't plain r²SCAN's, whose self-interaction tends to spread a carrier. The trapped hole's energy is taken from its orbital, as calculated in the same structure without that carrier.", "At a charge of −1, its 5 nearest O (at first 2.40 to 2.50 Å away) move by up to 0.2 Å outwards, and its nearest F (at first 2.74 Å away) moves about 0.05 Å inwards. At a charge of 0, with one unpaired electron and 58% of the atoms' spin on one Ag, its 5 nearest O (at first 2.40 to 2.50 Å away) move by up to 0.6 Å outwards, and its nearest F (at first 2.74 Å away) moves about 0.05 Å inwards.", "With self-interaction taken out, the study in r²SCAN traps a hole 1.74 eV from the valence-band top, at a charge of 0. Methods can differ by half an eV or more on such a carrier, even on one structure.", "HSE06 often makes so wide a gap too narrow, by a few tenths of an eV or, in the widest, by over 2 eV, so levels may lie further from one edge or both than is given, and one just inside the true gap may be missed."]}, "run_times": {"this_property": ["Our DFT code, r²SCAN single point (24 atoms, 36 k-points): 24 s on 4 vCPUs (Intel Xeon 6975P-C).", "Our DFT code, HSE06 single point with band energies (24 atoms, 36 k-points, bands at 1 k-point): 2.5 min on 16 vCPUs (AMD EPYC).", "Our DFT code, r²SCAN single point with band energies (24 atoms, 60 k-points, bands at 4 k-points): 18 s on 4 vCPUs (AMD EPYC 9R45).", "Our DFT code, r²SCAN DFPT Γ-point phonons, permittivity and Born charges with their ground state (24 atoms, 36 k-points, further k-points of its own for the field's response): 7 s on one H100 GPU.", "pydefect, finite-size charge corrections, 18 runs: 2 to 5 s each on 4 vCPUs, summing to 56 s.", "Its runs, timed or not, include those on the perfect crystal, and the semilocal search for the defect's structures."]}}